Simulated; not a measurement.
{"formula": "Mn2RhAuN", "space_group": "P4/mmm", "property": "orbital make-up of the electronic states", "method": {"name": "r²SCAN, with Löwdin's projections of the states", "program": "our DFT code", "known_error": "In our tests on 61 crystals, our DFT code and VASP agreed within 0.05 eV on a centre and 1 point on a share nine times in ten, but another choice of orbitals often changes a share by 10 to 60% of itself, and typically moves a centre by 0.1 eV, or by 0.3 for an early metal's d and 0.7 for a metal's p."}, "notes": ["Our DFT code projects the states on free atoms' orbitals, made orthogonal by Löwdin's method, and our own script averages over energy, so counts and shares are approximate.", "A shell's centre is the mean energy of the middle 80% of its filled states, over all its element's atoms, and its marks are the means around their 10% and 90% points. Its count includes its share of the bonds, so a formally empty shell has one too.", "What a shell has below the lowest energy that is counted, as in the 2s bands of N, O and F, is left out, so its count can be short.", "Energies are from the Fermi level, and states are counted down to −12 eV. A shell may have gaps between its marks, so its centre is a mean and needn't be a level. Weight in a distant band can pull a mark far out, and the centre too.", "Densities of states are of both spins, and are converged to about 5%, except beside narrow peaks and in dips. Those at the Fermi level are averaged over about 0.1 eV, so beside a steep edge they take in its tail.", "The rest of the states lies in shells that aren't named, such as most elements' outer s, or in no orbital, as between the atoms. Most metals' empty p shells aren't projected on, so their neighbours' counts and shares take in part of that weight.", "These states are calculated without spin–orbit coupling, which would split Au 5d.", "The remaining notes are on the crystal's structure and ground state.", "r²SCAN can give a metal moments that are too large, or that the real one lacks, and can choose the wrong order.", "r²SCAN's large moments on Mn made several metals' volumes over 5% too large in our tests."], "values": {"filled_shells": {"Mn 3d": {"electrons_per_atom": 5.4, "centre_eV": -3.18, "lower_mark_eV": -5.8, "upper_mark_eV": -1.2}, "Rh 4d": {"electrons_per_atom": 8.2, "centre_eV": -2.37, "lower_mark_eV": -6.0, "upper_mark_eV": -0.5}, "Au 5d": {"electrons_per_atom": 9.7, "centre_eV": -4.81, "lower_mark_eV": -5.8, "upper_mark_eV": -2.6}, "N 2p": {"electrons_per_atom": 4.3, "centre_eV": -5.83, "lower_mark_eV": -7.7, "upper_mark_eV": -1.8}}, "states_at_the_fermi_level_per_eV_per_atom": 0.4, "mean_states_per_eV_per_atom_in_ranges_from_the_fermi_level": {"−1.5 to 0 eV": 0.77, "−0.3 to 0 eV": 0.7, "0 to 0.3 eV": 0.25, "0 to 1.5 eV": 0.36}, "shares_at_the_fermi_level_percent": {"Rh 4d": 36, "Mn 3d": 29, "N 2p": 10, "Au 5d": 5, "the rest": 20}, "states_at_the_fermi_level_per_eV_per_atom_of_its_element": {"Mn 3d": 0.29, "Rh 4d": 0.73, "Au 5d": 0.1, "N 2p": 0.2}}, "structure": {"cell": {"a": 3.987, "c": 4.107}, "sites": [["Mn", "2e", 0, 0.5, 0.5], ["Rh", "1a", 0, 0, 0], ["Au", "1c", 0.5, 0.5, 0], ["N", "1b", 0, 0, 0.5]], "relaxed_in": "r²SCAN", "starting_structure": "a calculated one from the Alexandria database"}, "ground_state": {"method": "r²SCAN", "program": "our DFT code", "energy_above_hull_meV_per_atom": 1, "magnetic_order": "antiferromagnetic"}, "notes_on_the_results": {"notes": ["Within 1.5 eV of the Fermi level the density of states, per eV and atom and averaged over about 0.1 eV, is highest (1.21) at the lower end of that range. Within 1.5 eV of the Fermi level it is lowest (0.18) at +0.40 eV."]}, "run_times": {"this_property": ["Our DFT code, r²SCAN single point with density of states (10 atoms, 405 k-points, 2,312-point k-mesh for the density of states, spin-polarised): 49 s on 16 vCPUs (Intel Xeon)."]}}